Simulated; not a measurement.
{"formula": "VWIrPt", "space_group": "Pmmm", "property": "optical response and colour of a metal", "method": {"name": "r²SCAN", "program": "dft", "known_error": "In our tests on 21 metals, its reflectance near 633 nm missed the measured one by 4 percentage points in the median, but by 19 to 28 in copper, TiN and AuAl₂, and in an earlier test by 38 in VN."}, "notes": ["The spectrum is that of independent particles, without local fields or spin–orbit coupling. The free electrons' damping isn't calculated, but taken as 0.1 eV. The transitions between bands are smeared by 0.1 eV, and their lifetimes, which would smooth peaks and dips, are left out.", "A reflectance is a flat surface's at normal incidence, and the colour is that of its mirror reflection in daylight. They and ε are means over polarisations. The film is free-standing and has that mean ε, and the sunlight is AM1.5G. The sphere is far smaller than the wavelength, and a value for a range is a mean over photon energy.", "The lowest plasmon is taken as the first energy at which ε₁ rises through zero with an ε₂ under 2, or under 5 if that zero is sharp."], "values": {"unscreened_plasma_energy_of_free_electrons_eV": 6.14, "least_unscreened_plasma_energy_over_polarisations_eV": 5.94, "polarisation_of_plasmon_and_onset": "none, as they are those of the mean ε", "lowest_plasmon_eV": null, "interband_onset_eV": null, "reflectance_percent": {"450 nm": 59, "550 nm": 61, "633 nm": 60, "650 nm": 60}, "permittivity_at_633_nm": {"ε1": 7.9, "ε2": 37}, "interband_ε2": {"0.5 eV": 36, "0.75 eV": 29, "1 eV": 26, "1.25 eV": 30, "1.5 eV": 31, "2 eV": 37, "3 eV": 25, "5 eV": 12}, "colour_CIELAB": {"L*": 83, "a*": -2, "b*": 1, "C*": 2}, "sunlight_absorbed_by_an_opaque_piece_percent": 38, "daylight_through_a_10_nm_film_percent": 11, "width_of_hyperbolic_range_eV": 0.0, "absorption_of_a_small_sphere_in_water_um2_per_um3": {"400 to 700 nm": 8.5, "700 to 1350 nm": 4.1}, "mean_interband_ε2_from_800_to_2500_nm": 30}, "structure": {"cell": {"a": 3.818, "b": 3.867, "c": 3.907}, "sites": [["V", "1a", 0, 0, 0], ["W", "1f", 0.5, 0.5, 0], ["Ir", "1g", 0, 0.5, 0.5], ["Pt", "1d", 0.5, 0, 0.5]], "relaxed_in": "r²SCAN", "starting_structure": "a calculated one from the Alexandria database"}, "ground_state": {"method": "r²SCAN", "program": "dft", "energy_above_hull_meV_per_atom": 61, "magnetic_order": "none"}, "notes_on_the_results": {"notes": ["The free electrons' plasma energy is 6.14 eV (6.1 along a, 6.4 along b and 5.9 along c). The mean ε₁ first rises through zero at 1.07 eV, but with an ε₂ of 30 that is too damped to count as a plasmon. The mean ε has no plasmon up to 24 eV.", "Up to 8 eV, the mean ε₂ of the transitions between bands has a local peak of 37 at 2.0 eV. It is already over 1 at 0.3 eV, the lowest energy that is looked at, so no onset is given.", "At 633 nm, depending on the polarisation, it reflects 62% along a, 64% along b and 54% along c, a contrast of 9 points by the unrounded values.", "The absorption of a small sphere of it in water has no strong, clear peak between 0.5 and 5 eV, but rises to 45 μm² per μm³ by 5 eV. The sphere's plasmon needs ε₁ near −3.5 and a small ε₂.", "From 2.78 eV to 4.15 eV, ε₁ is negative for one polarisation and positive for another, and that is the widest of several such stretches. But to count as hyperbolic it has to be larger in size than ε₂ in both, and no such range is 0.05 eV wide. Within that stretch it comes nearest at 3.29 eV, where ε is −5.6 + 26i along a, −5.7 + 23i along b and 4.6 + 19i along c."]}, "run_times": {"this_property": ["r²SCAN single point with independent-particle optics (4 atoms, 1,024 k-points, 71 bands, k·p interpolation between the k-points): 68 s on 4 vCPUs (AMD EPYC)."]}}